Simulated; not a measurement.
{"formula": "Ni21Sn2B6", "space_group": "Fm-3m", "property": "magnetic ground state among collinear orders", "method": {"name": "r²SCAN", "program": "dft", "known_error": "On metals of V to Ni other than oxides and halides in our tests, it told rightly whether a magnet has a net moment or is an antiferromagnet in 82 of 96, made strong magnets' net moments 14% too large on average, and gave moments to 13 of 22 that have no magnetic order."}, "notes": ["The moments are spins alone, and a site's is that within a sphere whose radius is about 0.4 of its atom's shortest bond.", "A label such as Ni1 counts that element's sites, in the structure's order.", "The values with spin–orbit coupling rest on a further run, with no atom moved and the spins started along c. All the others leave it out.", "Moments that are too large can reverse the polarisation's sign, as they do in iron.", "In our tests r²SCAN made most magnetic metals' net moments too large, a few by over half. A weak moment can be several times too large, and even a large one may not be real."], "caution": "Some of these results are doubtful; see the notes after them.", "structure": {"cell": {"a": 10.486}, "sites": [["Ni", "4a", 0, 0, 0], ["Ni", "32f", 0.3853, 0.3853, 0.3853], ["Ni", "48h", 0, 0.1682, 0.1682], ["Sn", "8c", 0.25, 0.25, 0.25], ["B", "24e", 0.2723, 0, 0]], "relaxed_in": "r²SCAN", "starting_structure": "a calculated one from the Materials Project"}, "values": {"magnetic_order": "ferromagnetic", "kind_of_order_is_decided_in_this_method": true, "net_moment_μB_per_formula_unit": 1.45, "magnetisation_T": 0.059, "site_moments_μB": {"Ni1": 0.63, "Ni3": 0.08}, "spin_polarisation_at_fermi_level_percent": -15, "with_spin_orbit": {"sizes_of_spin_moments_μB": {"Ni": {"from": 0.0, "to": 0.64}}, "net_spin_moment_μB_per_formula_unit": 1.7}, "without_it_on_the_same_k_points": {"sizes_of_spin_moments_μB": {"Ni": {"from": 0.0, "to": 0.65}}, "net_spin_moment_μB_per_formula_unit": 1.71}, "list_of_orders": [{"order": "parallel spins", "energy_meV_per_magnetic_atom": 0}, {"order": "spins opposed in 1/4 of the Ni1–Ni1 pairs at 7.41 Å", "energy_meV_per_magnetic_atom": 14.6}, {"order": "spins opposed in half of the Ni1–Ni1 pairs at 7.41 Å (0.5 μB on Ni)", "energy_meV_per_magnetic_atom": 23}, {"order": "spins opposed in 2/3 of the Ni1–Ni1 pairs at 7.41 Å (0.5 μB on Ni)", "energy_meV_per_magnetic_atom": 24}]}, "ground_state": {"method": "r²SCAN", "program": "dft", "energy_above_hull_meV_per_atom": 0}, "notes_on_the_results": {"notes": ["By their coarse meshes of k-points, the list's energies can be several meV off.", "The polarisation is averaged over about 0.1 eV, and is negative since it favours the minority spin.", "This is the lowest state found from five collinear starts. The list's distances and energies, per magnetic atom, are from rougher runs with fewer k-points, on the structure relaxed from parallel spins. With the full k-points, and relaxed only where that promised a gain, the best other state of short period lies 24 meV per magnetic atom higher. An order that turns over less often, as with two layers up and two down, lies closer to parallel spins, at +12.4 meV per magnetic atom with the full k-points, but isn't counted as the best other state. The list leaves out the state without moments, which lies at +33. The atoms that count as magnetic here are 5% of the Ni."]}}